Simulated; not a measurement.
{"series": "The ions of RuClBrₙ, in the gas", "what_changes": "the number of Br ligands, n", "about": "These values are gathered from the members' own records, and the series may have further members that aren't given here. A pair of members is compared in the methods that have both. The methods disagree on it if two put it in opposite orders, each by more than any stated margin, and it's otherwise too close to tell if one is within that margin. Signs are counted likewise. A percentage is null where the mean size is within the margin. Agreement between methods doesn't show that they're right.", "quantities": [{"quantity": "the vertical ionisation energy, in eV", "methods_and_checks": ["Single points in PySCF, in a triple-zeta basis with diffuse functions (quadruple zeta for CCSD(T)), on ωB97X-D3(BJ) structures, with a shared spin–orbit shift and, unless the value is vertical, zero-point energy. A member may never have been made. The check that follows covers only the members that are marked as within it. On 24 measured vertical ionisation energies of transition metals' compounds (d⁰ and d¹⁰ halides and oxides, metallocenes and two carbonyls), ωB97M-V is off by a mean of 0.22 eV (2.3%), which passes the limit of 5% that was set beforehand, as do its trends."], "members": [{"member": "RuCl", "note": "The spin–orbit shift, which is only rough for a transition metal's ions, is 0.16 eV for this value.", "ωB97M-V": 8.41, "PBE0-D3(BJ)": 8.27, "r²SCAN-D4": 8.16, "B2GP-PLYP-D3(BJ)": 8.29, "CCSD(T)": 8.22}, {"member": "RuClBr", "ωB97M-V": 10.08, "PBE0-D3(BJ)": 9.7, "r²SCAN-D4": 9.47, "B2GP-PLYP-D3(BJ)": 9.73, "CCSD(T)": 9.77}, {"member": "RuClBr2", "ωB97M-V": 9.55, "PBE0-D3(BJ)": 9.21, "r²SCAN-D4": 8.99, "B2GP-PLYP-D3(BJ)": 9.12, "CCSD(T)": 9.29}, {"member": "RuClBr3", "ωB97M-V": 9.41, "PBE0-D3(BJ)": 9.03, "r²SCAN-D4": 8.71, "B2GP-PLYP-D3(BJ)": 8.8, "CCSD(T)": 9.08}], "agreement": {"margin": 0.05, "all methods": {"on_each_member's_sign": {"agree": 4, "disagree": 0}, "on_each_pair's_order": {"agree": 6, "disagree": 0}}, "PBE0-D3(BJ) against ωB97M-V": {"on_each_member's_sign": {"agree": 4, "disagree": 0}, "on_each_pair's_order": {"agree": 6, "disagree": 0}, "mean_difference": -0.31, "mean_absolute_difference_as_percent_of_the_mean_size": 3.3, "mean_absolute_difference_in_changes_between_members_as_percent_of_their_mean_size": 14.8}, "r²SCAN-D4 against ωB97M-V": {"on_each_member's_sign": {"agree": 4, "disagree": 0}, "on_each_pair's_order": {"agree": 6, "disagree": 0}, "mean_difference": -0.53, "mean_absolute_difference_as_percent_of_the_mean_size": 5.7, "mean_absolute_difference_in_changes_between_members_as_percent_of_their_mean_size": 27.2}, "B2GP-PLYP-D3(BJ) against ωB97M-V": {"on_each_member's_sign": {"agree": 4, "disagree": 0}, "on_each_pair's_order": {"agree": 6, "disagree": 0}, "mean_difference": -0.378, "mean_absolute_difference_as_percent_of_the_mean_size": 4.0, "mean_absolute_difference_in_changes_between_members_as_percent_of_their_mean_size": 30.1}, "CCSD(T) against ωB97M-V": {"on_each_member's_sign": {"agree": 4, "disagree": 0}, "on_each_pair's_order": {"agree": 6, "disagree": 0}, "mean_difference": -0.273, "mean_absolute_difference_as_percent_of_the_mean_size": 2.9, "mean_absolute_difference_in_changes_between_members_as_percent_of_their_mean_size": 9.1}}}, {"quantity": "the adiabatic ionisation energy, in eV", "methods_and_checks": ["Single points in PySCF, in a triple-zeta basis with diffuse functions (quadruple zeta for CCSD(T)), on ωB97X-D3(BJ) structures, with a shared spin–orbit shift and, unless the value is vertical, zero-point energy. A member may never have been made. Each ion has the lowest form that any start reached. Other isomers weren't searched for, and may lie lower. The check that follows covers only the members that are marked as within it. On 23 measured adiabatic ionisation energies of transition metals' compounds (small oxides, carbonyls, Cp compounds and three monofluorides), ωB97M-V is off by a mean of 0.22 eV (2.9%), which passes the limit of 5% that was set beforehand, as do its trends."], "members": [{"member": "RuCl", "note": "The spin–orbit shift, which is only rough for a transition metal's ions, is 0.16 eV for this value.", "ωB97M-V": 8.3, "PBE0-D3(BJ)": 8.15, "r²SCAN-D4": 8.05, "B2GP-PLYP-D3(BJ)": 8.18, "CCSD(T)": 8.12}, {"member": "RuClBr", "ωB97M-V": 9.59, "PBE0-D3(BJ)": 9.44, "r²SCAN-D4": 9.22, "B2GP-PLYP-D3(BJ)": 9.42, "CCSD(T)": 9.55}, {"member": "RuClBr2", "note": "The quintet of RuClBr2⁺ lies too close to its triplet to be sure of its spin.", "ωB97M-V": 9.42, "PBE0-D3(BJ)": 9.17, "r²SCAN-D4": 8.94, "B2GP-PLYP-D3(BJ)": 8.93, "CCSD(T)": 9.19}, {"member": "RuClBr3", "ωB97M-V": 9.38, "PBE0-D3(BJ)": 9.01, "r²SCAN-D4": 8.75, "B2GP-PLYP-D3(BJ)": 8.81, "CCSD(T)": 9.12}], "agreement": {"margin": 0.05, "all methods": {"on_each_member's_sign": {"agree": 4, "disagree": 0}, "on_each_pair's_order": {"agree": 5, "disagree": 0, "too_close_to_tell": 1}}, "PBE0-D3(BJ) against ωB97M-V": {"on_each_member's_sign": {"agree": 4, "disagree": 0}, "on_each_pair's_order": {"agree": 5, "disagree": 0, "too_close_to_tell": 1}, "mean_difference": -0.23, "mean_absolute_difference_as_percent_of_the_mean_size": 2.5, "mean_absolute_difference_in_changes_between_members_as_percent_of_their_mean_size": 19.4}, "r²SCAN-D4 against ωB97M-V": {"on_each_member's_sign": {"agree": 4, "disagree": 0}, "on_each_pair's_order": {"agree": 5, "disagree": 0, "too_close_to_tell": 1}, "mean_difference": -0.433, "mean_absolute_difference_as_percent_of_the_mean_size": 4.7, "mean_absolute_difference_in_changes_between_members_as_percent_of_their_mean_size": 32.0}, "B2GP-PLYP-D3(BJ) against ωB97M-V": {"on_each_member's_sign": {"agree": 4, "disagree": 0}, "on_each_pair's_order": {"agree": 5, "disagree": 0, "too_close_to_tell": 1}, "mean_difference": -0.338, "mean_absolute_difference_as_percent_of_the_mean_size": 3.7, "mean_absolute_difference_in_changes_between_members_as_percent_of_their_mean_size": 42.7}, "CCSD(T) against ωB97M-V": {"on_each_member's_sign": {"agree": 4, "disagree": 0}, "on_each_pair's_order": {"agree": 5, "disagree": 0, "too_close_to_tell": 1}, "mean_difference": -0.178, "mean_absolute_difference_as_percent_of_the_mean_size": 1.9, "mean_absolute_difference_in_changes_between_members_as_percent_of_their_mean_size": 18.2}}}, {"quantity": "the adiabatic electron affinity, in eV", "methods_and_checks": ["Single points in PySCF, in a triple-zeta basis with diffuse functions (quadruple zeta for CCSD(T)), on ωB97X-D3(BJ) structures, with a shared spin–orbit shift and, unless the value is vertical, zero-point energy. A member may never have been made. Each ion has the lowest form that any start reached. Other isomers weren't searched for, and may lie lower. The check that follows covers only the members that are marked as within it. On 36 measured adiabatic electron affinities of transition metals' compounds (mostly oxides and carbonyls, with only two halides), ωB97M-V is off by a mean of 0.20 eV (9.8%), which passes the limit of 12% that was set beforehand, as do its trends."], "members": [{"member": "RuCl", "note": "The spin–orbit shift, which is only rough for a transition metal's ions, is 0.15 eV for this value.", "ωB97M-V": 1.24, "PBE0-D3(BJ)": 1.33, "r²SCAN-D4": 1.51, "B2GP-PLYP-D3(BJ)": 1.4, "CCSD(T)": 1.57}, {"member": "RuClBr", "ωB97M-V": 2.82, "PBE0-D3(BJ)": 2.54, "r²SCAN-D4": 2.52, "B2GP-PLYP-D3(BJ)": 2.74, "CCSD(T)": 2.73}, {"member": "RuClBr2", "ωB97M-V": 3.91, "PBE0-D3(BJ)": 3.62, "r²SCAN-D4": 3.41, "B2GP-PLYP-D3(BJ)": 3.64, "CCSD(T)": 3.83}, {"member": "RuClBr3", "note": "The sextet of RuClBr3⁻ lies too close to its quartet to be sure of its spin.", "ωB97M-V": 4.1, "PBE0-D3(BJ)": 3.95, "r²SCAN-D4": 3.81, "B2GP-PLYP-D3(BJ)": 3.61, "CCSD(T)": 4.02}], "agreement": {"margin": 0.05, "all methods": {"on_each_member's_sign": {"agree": 4, "disagree": 0}, "on_each_pair's_order": {"agree": 5, "disagree": 0, "too_close_to_tell": 1}}, "PBE0-D3(BJ) against ωB97M-V": {"on_each_member's_sign": {"agree": 4, "disagree": 0}, "on_each_pair's_order": {"agree": 6, "disagree": 0}, "mean_difference": -0.157, "mean_absolute_difference_as_percent_of_the_mean_size": 6.7, "mean_absolute_difference_in_changes_between_members_as_percent_of_their_mean_size": 13.1}, "r²SCAN-D4 against ωB97M-V": {"on_each_member's_sign": {"agree": 4, "disagree": 0}, "on_each_pair's_order": {"agree": 6, "disagree": 0}, "mean_difference": -0.205, "mean_absolute_difference_as_percent_of_the_mean_size": 11.3, "mean_absolute_difference_in_changes_between_members_as_percent_of_their_mean_size": 24.0}, "B2GP-PLYP-D3(BJ) against ωB97M-V": {"on_each_member's_sign": {"agree": 4, "disagree": 0}, "on_each_pair's_order": {"agree": 5, "disagree": 0, "too_close_to_tell": 1}, "mean_difference": -0.17, "mean_absolute_difference_as_percent_of_the_mean_size": 8.3, "mean_absolute_difference_in_changes_between_members_as_percent_of_their_mean_size": 22.1}, "CCSD(T) against ωB97M-V": {"on_each_member's_sign": {"agree": 4, "disagree": 0}, "on_each_pair's_order": {"agree": 6, "disagree": 0}, "mean_difference": 0.02, "mean_absolute_difference_as_percent_of_the_mean_size": 4.8, "mean_absolute_difference_in_changes_between_members_as_percent_of_their_mean_size": 13.0}}}, {"quantity": "the peak of the total cross section for ionisation by electrons, in Å²", "methods_and_checks": ["The binary-encounter-Bethe (BEB) model, on PySCF's Hartree–Fock orbitals with its threshold moved to DFT's ionisation energy, or on G₀W₀'s levels from ωB97X-D3(BJ). Both have core potentials beyond Ne. On 1 measured peak cross section of a transition metal's compound, BEB on Hartree–Fock's levels is off by 0.30 Å² (2.0%), but that is too few to judge."], "members": [{"member": "RuCl", "BEB on Hartree–Fock's levels": 9.7, "BEB on G₀W₀'s levels": 11.1}, {"member": "RuClBr", "BEB on Hartree–Fock's levels": 11.5, "BEB on G₀W₀'s levels": 13.3}, {"member": "RuClBr2", "BEB on Hartree–Fock's levels": 14.5, "BEB on G₀W₀'s levels": 17.2}, {"member": "RuClBr3", "BEB on Hartree–Fock's levels": 18.6, "BEB on G₀W₀'s levels": 21.5}], "agreement": {"BEB on G₀W₀'s levels against BEB on Hartree–Fock's levels": {"on_each_member's_sign": {"agree": 4, "disagree": 0}, "on_each_pair's_order": {"agree": 6, "disagree": 0}, "mean_difference": 2.2, "mean_absolute_difference_as_percent_of_the_mean_size": 16.2, "mean_absolute_difference_in_changes_between_members_as_percent_of_their_mean_size": 18.2}}}, {"quantity": "the mean static electronic polarisability, in Å³", "methods_and_checks": ["ωB97M-V without its VV10 term, in PySCF, with all electrons in x2c-TZVPPall and diffuse functions. The polarisability is the electronic part alone, from the dipole in small static fields. The check that follows covers only the members that are marked as within it. On 16 measured polarisabilities (of hydrides, halides, three metallocenes and OsO4), ωB97M-V is off by a mean of 0.31 Å³ (3.6%), which passes the limit of 6% that was set beforehand, as do its trends."], "members": [{"member": "RuCl", "ωB97M-V": 7.57}, {"member": "RuClBr", "ωB97M-V": 11.2}, {"member": "RuClBr2", "ωB97M-V": 15.3}, {"member": "RuClBr3", "ωB97M-V": 19.3}]}]}